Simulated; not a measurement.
{"formula": "K3ErBi2Te6", "space_group": "C2/m", "property": "refractive index and optical absorption", "method": {"name": "r²SCAN+rVV10 by independent particles, moved to HSE06's gap, without excitons, local fields, phonons or spin–orbit coupling", "program": "Our DFT code (and our DFT code for the ground state's spin–orbit coupling)", "known_error": "We have no test with 4f electrons held in the core, and in our tests on 54 other crystals with direct gaps over 1.2 eV, it missed the refractive index measured below the gap by 3% on average."}, "notes": ["If p, d or f levels of Bi and Te form a band edge, spin–orbit coupling mixes them, which can brighten a weak or forbidden transition, though not one that parity forbids. The 4f electrons of Er are held in the core, so every transition from or to them is missing, and the real crystal can absorb light below these onsets.", "The onsets share the error of HSE06's gap. In our tests on 56 compounds of Tl, Pb or Bi, HSE06 without spin–orbit coupling missed the measured gap by 0.5 eV on average, and was usually too wide.", "Coordinates of k are in the reciprocal axes of the conventional cell.", "The remaining notes are on the crystal's structure and ground state.", "Er is calculated as trivalent, with its 4f electrons held in the core, so their moment and levels are left out. Its PAW file is pslibrary's, regenerated with an added f projector that was set by agreement with VASP.", "Without spin–orbit coupling, the gap in r²SCAN+rVV10 of a compound of Pb, Bi or Po can be far wider than the real one, as it is in PbTe and Bi₂Te₃.", "With spin–orbit coupling a gap in r²SCAN+rVV10 is usually too narrow, so it needn't be nearer the real one than the gap without."], "structure": {"cell": {"a": 7.809, "b": 13.523, "c": 8.526, "beta": 107.77}, "sites": [["K", "2a", 0, 0, 0], ["K", "4g", 0, 0.3297, 0], ["Er", "2d", 0, 0.5, 0.5], ["Bi", "4h", 0, 0.1662, 0.5], ["Te", "4i", 0.2448, 0, 0.7136], ["Te", "8j", 0.2338, 0.3367, 0.712]], "relaxed_in": "r²SCAN+rVV10", "starting_structure": "a calculated one from the Alexandria database"}, "values": {"refractive_index_at_long_wavelengths": 3.02, "electronic_permittivity": 9.12, "refractive_index_at_589_nm": 3.73, "refractive_index_at_589_nm_by_polarisation": {"perpendicular to the ab plane": 3.17, "along a": 4.01, "along b": 4.01}, "birefringence_at_long_wavelengths": 0.363, "birefringence_at_589_nm": 0.846, "abbe_number": null, "onset_of_direct_absorption_at_1_per_μm_eV": 2.47, "onset_above_band_gap_eV": 0.21, "onset_of_direct_absorption_at_10_per_μm_eV": 2.53, "direct_absorption_at_589_nm_per_μm": 0, "efficiency_of_an_ideal_solar_cell_0.5_μm_thick_by_direct_absorption_percent": 12.0}, "ground_state": {"method": "r²SCAN+rVV10", "program": "Our DFT code, and our DFT code for spin–orbit coupling", "energy_above_hull_meV_per_atom": 3, "magnetic_order_without_4f_moments": "none"}, "notes_on_the_results": {"notes": ["Every transition is moved up by 0.23 eV, which makes the least direct gap 2.44 eV, as in HSE06. The band gap in HSE06 is 2.26 eV, and without phonons nothing is absorbed between the two.", "The transition across r²SCAN+rVV10's least direct gap, at the zone-boundary point k = (0, 0, 0.5), is forbidden or nearly so: its Kane energy 2|p|²/m is under 0.01 eV. The first transition at that point whose mean Kane energy is 1 eV or more lies 0.28 eV higher. But absorption is strong just above that gap, so the transition across the least direct gap doesn't describe the edge.", "The polarisations' onsets lie close together: their spread, from where one reaches 1 per μm to where all do, is 0.08 eV.", "Up to 9 eV, the mean ε₂, smoothed by 0.1 eV, has peaks of 16 at 3.0 eV and 6.6 at 5.8 eV.", "The mean index rises by 1.9850 from 656 to 486 nm, for an Abbe number of 1.4, which doesn't count, since the crystal absorbs at or near those wavelengths.", "The mean indices, the absorption, its onsets and the efficiency are from n and k averaged over the three principal polarisations, whose permittivities are the eigenvalues of the complex tensor. The electronic permittivity is the mean of those eigenvalues in the static limit, and so needn't be the mean index squared.", "Sunlight (AM1.5G) offers 9.7 mA/cm² above the band gap of 2.26 eV, of which a film 500 nm thick on a mirror, with no reflection at its front, absorbs 6.7 by direct transitions. With only the radiative loss of a perfect absorber with that gap, a film's efficiency would be 12.0%.", "Spin–orbit coupling, which is left out, narrows the least direct gap by an estimated 0.75 eV, and may move the onsets by as much. The absorption at 589 nm could then be much stronger. A solar cell's efficiency could be far from this one. That estimate is from r²SCAN's gaps with and without the coupling, in our DFT code.", "The remaining notes are on the crystal's structure and ground state.", "The earlier builds can't add it with PAW files that hold 4f electrons in the core. The two runs' gaps are 1.26 eV with the coupling and 2.02 eV without it, and the gap that is given adds that change to the ground state's own."]}, "run_times": {"this_property": ["Our DFT code, HSE06 single point with band energies (12 atoms, 3×3×3 k-mesh, bands at 8 k-points): 5.0 min on 16 vCPUs (Intel Xeon).", "Our DFT code, r²SCAN+rVV10 single point with independent-particle optics (12 atoms, 36 k-points, 160 bands, k·p interpolation between the k-points): 3.7 min on 4 vCPUs (Intel Xeon).", "Our DFT code, r²SCAN+rVV10 single point with independent-particle optics (12 atoms, 36 k-points, 1 k-point for the optics, 30 empty bands): 48 s on 4 vCPUs (Intel Xeon).", "Together these used 98 vCPU-minutes."]}}